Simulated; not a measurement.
{"formula": "GaSb", "space_group": "F-43m", "property": "the gap and the moments in a hybrid functional", "method": {"name": "a hybrid functional, starting from the crystal as relaxed in r²SCAN+rVV10", "program": "dft", "settings": {"hybrid": "PBE0"}, "run_in": "PBE0", "as_run": ["The DFT code calculated the crystal as relaxed in r²SCAN+rVV10, with no atom moved, in PBE0, which has 25% exact exchange at every range, with the rest of exchange and correlation from PBE."], "in_general": "Bands and any moments are made self-consistent in the hybrid from the ground state's magnetic order, with atoms held and without spin–orbit coupling. The less a crystal screens, the more exact exchange it needs. In our tests against 125 nonmagnetic solids' measured gaps, HSE06 was mostly nearer where PBE0 gave under 5 eV, which averaged 0.5 too wide. PBE0 was nearer above. Beyond 6.5 eV both fell short. The DFT code gives the levels and the moments, and our own scripts find the band edges among them."}, "notes": ["The DFT code calculated the crystal as relaxed in r²SCAN+rVV10, with no atom moved, in PBE0, which has 25% exact exchange at every range, with the rest of exchange and correlation from PBE."], "values": {"band_gap_by_PBE0_in_eV": 1.42}, "structure": {"cell": {"a": 6.104}, "sites": [["Ga", "4a", 0, 0, 0], ["Sb", "4c", 0.25, 0.25, 0.25]], "relaxed_in": "r²SCAN+rVV10", "starting_structure": "a calculated one from the Materials Project"}, "notes_on_the_results": {"notes": ["Band gap (PBE0): 1.42 eV, direct, at Γ. r²SCAN+rVV10's own gap is 0.51 eV, and direct."]}, "run_times": {"this_calculation": ["PBE0 single point (2 atoms, 7×7×7 k-mesh): 7 s on 16 vCPUs (Intel Xeon).", "PBE0 single point with band energies (2 atoms, 7×7×7 k-mesh, bands at 3 k-points): 15 s on 16 vCPUs (Intel Xeon).", "Together these used 5.9 vCPU-minutes."]}}